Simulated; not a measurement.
{"material": "amorphous Fe₇₀Si₂₀P₅Zr₅", "nominal_atomic_percent": {"Fe": 70.0, "P": 5.0, "Si": 20.0, "Zr": 5.0}, "how_its_cells_were_made": "The learned potential PET-OMat-S 1.0 cooled 4 melts of about 100 atoms (starting temperature 1700 to 1800 K) at 18 to 20 K/ps, with its pressure corrected to DFT's, to 45% of their starting temperature, and then to 300 K in a few ps. VASP, in r²SCAN at one k-point, with collinear spin from a ferromagnetic start, then relaxed each glass's atoms and volume at 0 K. So fast a quench leaves more disorder than a real glass has, and the composition may really crystallise or unmix.", "cell": "Number 2 of 4. One cell's values scatter about the glass's.", "atoms_in_the_cell": {"Fe": 71, "P": 6, "Si": 20, "Zr": 5}, "structure": {"method": "A learned potential's quench, relaxed in r²SCAN by VASP.", "cubic_cell_side_angstrom": 10.788, "positions_angstrom": {"Fe": [[5.58, 1.25, 9.78], [10.04, 7.0, 2.48], [0.91, 0.75, 5.75], [4.1, 4.14, 2.02], [2.66, 9.78, 4.3], [7.86, 5.48, 2.71], [8.93, 6.53, 0.29], [4.61, 5.54, 8.05], [10.42, 2.52, 1.07], [9.01, 4.89, 8.86], [9.66, 5.05, 4.18], [2.41, 7.3, 5.1], [1.62, 0.09, 0.04], [5.83, 10.12, 1.12], [10.29, 2.89, 8.88], [1.55, 7.9, 2.72], [4.53, 7.3, 9.77], [1.92, 2.84, 4.79], [1.91, 4.24, 0.85], [1.41, 5.47, 3.02], [6.77, 9.98, 5.29], [8.64, 7.89, 4.46], [9.45, 6.79, 6.7], [4.57, 10.13, 6.64], [3.16, 6.38, 1.08], [2.7, 9.3, 8.85], [3.91, 6.88, 3.24], [8.82, 2.95, 2.82], [0.03, 4.7, 10.29], [3.59, 9.66, 2.08], [8.82, 9.01, 8.99], [2.34, 8.5, 0.25], [4.78, 2.76, 4.15], [7.38, 1.52, 0.8], [7.42, 9.8, 3.02], [3.43, 3.46, 6.51], [10.6, 7.18, 9.29], [2.26, 6.33, 9.39], [4.92, 3.32, 8.6], [6.28, 7.56, 3.65], [4.7, 6.17, 5.7], [8.41, 9.55, 0.85], [6.98, 1.36, 3.53], [8.3, 3.88, 0.29], [7.45, 3.59, 4.82], [7.2, 5.26, 7.28], [5.9, 5.76, 1.2], [3.56, 2.5, 10.72], [4.94, 0.05, 3.85], [0.05, 0.95, 3.49], [5.1, 9.68, 8.94], [7.19, 10.69, 7.58], [9.94, 9.41, 2.95], [1.05, 7.49, 7.13], [6.78, 8.02, 10.5], [0.84, 4.94, 5.51], [9.84, 2.52, 5.12], [0.43, 5.13, 7.92], [2.36, 3.87, 8.88], [10.56, 9.68, 7.37], [3.65, 7.78, 7.3], [5.1, 1.55, 1.75], [5.5, 1.52, 6.34], [6.52, 5.39, 9.64], [10.63, 8.72, 0.69], [0.91, 2.87, 6.97], [5.6, 5.09, 3.8], [9.29, 10.63, 5.12], [5.86, 3.35, 0.07], [0.9, 0.71, 8.37], [0.43, 9.16, 5.0]], "P": [[0.52, 9.43, 9.49], [1.24, 10.12, 2.16], [9.04, 0.64, 2.11], [8.61, 9.0, 6.52], [7.9, 7.73, 2.06], [1.26, 2.25, 10.31]], "Si": [[10.03, 4.81, 1.73], [3.86, 10.76, 10.76], [2.57, 5.64, 7.0], [4.6, 8.5, 4.96], [7.74, 1.43, 5.76], [9.36, 4.3, 6.58], [0.4, 3.3, 3.2], [0.85, 6.54, 0.73], [7.43, 5.98, 5.12], [3.34, 1.1, 5.31], [8.13, 6.89, 8.87], [4.94, 7.94, 1.3], [7.15, 10.38, 9.91], [6.51, 3.47, 2.34], [0.12, 6.96, 4.62], [9.72, 1.21, 7.23], [3.24, 4.8, 4.36], [2.16, 9.66, 6.6], [5.66, 3.92, 6.3], [4.12, 4.87, 10.36]], "Zr": [[3.29, 1.21, 8.2], [9.65, 0.67, 10.13], [6.36, 7.84, 7.13], [2.54, 1.59, 2.4], [7.5, 2.7, 8.34]]}}, "density": {"method": "The volume that VASP's r²SCAN gave after the learned potential's quench.", "known_error": "Against 31 measured amorphous metals it was 3% high on average, and its root-mean-square error in a change was 9%.", "g_per_cm3": 6.84}}